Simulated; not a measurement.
{"formula": "CaAg4Ga2", "space_group": "P4_2/mnm", "property": "optical response and colour of a metal", "method": {"name": "r²SCAN", "program": "dft", "known_error": "In our tests on 21 metals, its reflectance near 633 nm missed the measured one by 4 percentage points in the median, but by 19 to 28 in copper, TiN and AuAl₂, and in an earlier test by 38 in VN."}, "notes": ["The spectrum is that of independent particles, without local fields or spin–orbit coupling. The free electrons' damping isn't calculated, but taken as 0.1 eV. The transitions between bands are smeared by 0.1 eV, and their lifetimes, which would smooth peaks and dips, are left out.", "A reflectance is a flat surface's at normal incidence, and the colour is that of its mirror reflection in daylight. They and ε are means over polarisations. The film is free-standing and has that mean ε, and the sunlight is AM1.5G. The sphere is far smaller than the wavelength, and a value for a range is a mean over photon energy.", "r²SCAN puts the filled d bands of Ag too high, so any transitions from them begin too low, in a true metal by some tenths of an eV.", "The lowest plasmon is taken as the first energy at which ε₁ rises through zero with an ε₂ under 2, or under 5 if that zero is sharp. The strongest peak of energy loss can lie far higher. Over 8 eV ε₁ often grazes zero, so the plasmon can be many eV wide, and another zero could have counted. Its energy hasn't been tested against measurement."], "structure": {"cell": {"a": 8.132, "c": 4.098}, "sites": [["Ca", "2a", 0, 0, 0], ["Ag", "8i", 0.164, 0.5841, 0], ["Ga", "4f", 0.2843, 0.2843, 0]], "relaxed_in": "r²SCAN", "starting_structure": "a calculated one from the Alexandria database"}, "values": {"unscreened_plasma_energy_of_free_electrons_eV": 5.26, "least_unscreened_plasma_energy_over_polarisations_eV": 5.08, "polarisation_of_plasmon_and_onset": "none, as they are those of the mean ε", "lowest_plasmon_eV": 8.05, "interband_onset_eV": null, "reflectance_percent": {"450 nm": 62, "550 nm": 67, "633 nm": 73, "650 nm": 73}, "permittivity_at_633_nm": {"ε1": -14, "ε2": 13}, "interband_ε2": {"0.5 eV": 68, "0.75 eV": 66, "1 eV": 46, "1.25 eV": 27, "1.5 eV": 21, "2 eV": 12, "3 eV": 7.0, "5 eV": 5.0}, "plasmonic_quality_−ε1/ε2_at_633_nm": 1.1, "colour_CIELAB": {"L*": 86, "a*": 2, "b*": 4, "C*": 5}, "sunlight_absorbed_by_an_opaque_piece_percent": 28, "daylight_through_a_10_nm_film_percent": 32, "width_of_hyperbolic_range_eV": 0.0, "absorption_of_a_small_sphere_in_water_um2_per_um3": {"400 to 700 nm": 22, "700 to 1350 nm": 3.8}, "mean_interband_ε2_from_800_to_2500_nm": 45}, "ground_state": {"method": "r²SCAN", "program": "dft", "energy_above_hull_meV_per_atom": 49, "magnetic_order": "none"}, "notes_on_the_results": {"notes": ["The free electrons' plasma energy is 5.26 eV (5.1 across c and 5.6 along c). With the transitions between bands, the lowest plasmon lies at 8.05 eV, where the mean ε₁ rises through zero and ε₂, with the free electrons' part, is 1.7. By axis, the lowest plasmons are: 7.96 eV across c and none under 8 eV along c.", "The mean ε₂ of the transitions between bands is already over 1 at 0.3 eV, the lowest energy that is looked at, so no onset is given. A clear window, in which it stays under 1 just above the plasmon, is looked for only where the plasmon lies under 5 eV.", "At 633 nm, depending on the polarisation, it reflects 70% across c and 79% along c, a contrast of 9 points.", "Between 0.5 and 5 eV, a small sphere of it in water absorbs with its most prominent peak at 3.98 eV, where its cross-section for each volume is 95 μm² per μm³ and ε is −3.2 + 3.3i for the polarisation that absorbs most. The sphere's plasmon needs ε₁ near −3.5 and a small ε₂."]}, "run_times": {"this_property": ["r²SCAN single point with independent-particle optics (14 atoms, 216 k-points, 203 bands, k·p interpolation between the k-points): 1.8 min on 4 vCPUs (AMD EPYC)."]}}